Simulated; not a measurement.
{"formula": "Y4RuGe8", "space_group": "Pmm2", "property": "plasma frequency and Fermi velocity", "method": {"name": "r²SCAN", "program": "The DFT code and BoltzTraP2 26.3.1", "known_error": "In our tests on 28 metals, its plasma frequencies missed the measured ones by 13% in the median and were mostly too high, most of all in the magnets Fe and FeSn, at 1.7 and 2.6 times the measured."}, "notes": ["BoltzTraP2 interpolated the bands from 962 irreducible k-points. The sums over the Fermi surface are at 300 K, without spin–orbit coupling. The plasma frequency is Drude's, unscreened. All electrons are taken to have one mean free path λ, which isn't calculated. Correlations that make electrons heavier are left out."], "structure": {"cell": {"a": 3.971, "b": 4.147, "c": 16.412}, "sites": [["Y", "1a", 0, 0, 0], ["Y", "1b", 0, 0.5, 0.4899], ["Y", "1c", 0.5, 0, 0.2064], ["Y", "1d", 0.5, 0.5, 0.7008], ["Ru", "1a", 0, 0, 0.7874], ["Ge", "1a", 0, 0, 0.3516], ["Ge", "1a", 0, 0, 0.6395], ["Ge", "1b", 0, 0.5, 0.153], ["Ge", "1b", 0, 0.5, 0.8653], ["Ge", "1c", 0.5, 0, 0.5425], ["Ge", "1c", 0.5, 0, 0.8678], ["Ge", "1d", 0.5, 0.5, 0.0533], ["Ge", "1d", 0.5, 0.5, 0.3452]], "relaxed_in": "r²SCAN", "starting_structure": "a calculated one from the Alexandria database"}, "values": {"plasma_frequency_eV": 3.59, "rms_fermi_velocity_1e5_m_per_s": 4.62, "resistivity_times_mean_free_path_1e-16_ohm_m2": 20.0, "lowest_plasma_frequency_eV": 1.67, "highest_plasma_frequency_eV": 4.7, "resistivity_times_mean_free_path_along_best_axis_1e-16_ohm_m2": 12.6, "resistivity_times_mean_free_path_along_worst_axis_1e-16_ohm_m2": 72.4}, "ground_state": {"method": "r²SCAN", "program": "dft", "energy_above_hull_meV_per_atom": 72, "magnetic_order": "none"}, "notes_on_the_results": {"notes": ["The plasma frequency is 4.70 eV along a, 3.73 along b and 1.67 along c, with a root mean square of 3.59. On their own k-mesh, these sums have 0.48 states per eV and atom at the Fermi level.", "The resistivity times λ is 12.6 × 10⁻¹⁶ Ω m² along a, 17.7 along b and 72.4 along c, with a harmonic mean of 20.0."]}, "run_times": {"this_property": ["r²SCAN single point with band energies, 7 runs (13 atoms, 160 k-points): from 13 s (bands at 66 k-points) to 2.7 min (bands at 962 k-points) on 16 vCPUs, summing to 5.8 min.", "BoltzTraP2, band interpolation and Boltzmann transport, 4 runs (13 atoms, 8 bands): from 4 s (66 irreducible k-points) to 8 s (962 irreducible k-points) on 4 vCPUs (Intel Xeon), summing to 23 s.", "Together these used 94 vCPU-minutes."]}}